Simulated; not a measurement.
{"formula": "NaZnBe2F8", "space_group": "C2/m", "property": "band gap", "method": {"name": "HSE06, without phonons or spin–orbit coupling", "program": "dft", "known_error": "In our tests HSE06 and r²SCAN disagreed on which magnets are half-metals, as on Co₂MnSi and Co₂FeSi, and we have no test of one spin's gap against measurement."}, "notes": ["HSE06 exaggerates a metal's splitting of the spins, and can make a half-metal of one that really has no such gap, or no moments.", "The calculation keeps the crystal's symmetry, so it could miss a gap that needs orbitals or charges to order, or atoms to pair.", "The remaining notes are on the crystal's structure and ground state.", "Without a U, r²SCAN can turn an insulating oxide or halide with moments into a metal.", "r²SCAN can give a metal moments that are too large, or that the real one lacks, and can choose the wrong order."], "values": {"band_gap_eV": 0.0, "gap_of_one_spin_eV": 9.59, "sizes_of_the_largest_moments_within_atomic_spheres_μB": {"F": 0.22, "Zn": 0.14}}, "structure": {"cell": {"a": 7.869, "b": 5.292, "c": 6.707, "beta": 91.18}, "sites": [["Na", "2a", 0, 0, 0], ["Zn", "2c", 0, 0, 0.5], ["Be", "4i", 0.3648, 0, 0.7333], ["F", "4i", 0.2383, 0, 0.5511], ["F", "4i", 0.2814, 0, 0.9367], ["F", "8j", 0.0257, 0.2565, 0.2823]], "relaxed_in": "r²SCAN", "starting_structure": "a calculated one from the Alexandria database"}, "ground_state": {"method": "r²SCAN", "program": "dft", "energy_above_hull_meV_per_atom": 65, "band_gap_eV": 0.0, "magnetic_order": "ferromagnetic"}, "notes_on_the_results": {"notes": ["It is a half-metal in HSE06: the majority spin has a gap of 9.59 eV, with the Fermi level about 1.0 eV above the gap's lower edge.", "In r²SCAN it is a half-metal too.", "The remaining notes are on the crystal's structure and ground state.", "The ground state's Fermi level lies about 0.2 eV below a gap of about 7.4 eV, with 1 hole between them for every 12 atoms."]}, "run_times": {"this_property": ["HSE06 single point with band energies (12 atoms, 147 k-points, bands at 12 k-points, spin-polarised): 46 s on 16 vCPUs (Intel Xeon)."]}}